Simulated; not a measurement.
{"formula": "CsK2ReO4", "space_group": "I-4", "property": "electric field gradients and quadrupole couplings", "method": {"name": "r²SCAN", "program": "dft", "known_error": "In our tests on 74 crystals, 83 quadrupole couplings of various elements lay typically 10% from the measured ones, and within 25% four times in five, though small ones can be far off."}, "notes": ["The gradients are for atoms at rest. Vzz is the tensor's principal value of largest size. A coupling is the size of eQVzz/h, for the isotope's tabulated quadrupole moment Q (Stone, IAEA, INDC(NDS)-0833, 2021). A site's number counts its element's sites in the structure's order. The gradients are calculated with harder PAW data than usual, which can change the gradients at elements other than Re by about a tenth.", "Spin–orbit coupling is left out, which can move the gradients at and beside Re. In our tests it moved some heavy elements' by next to nothing, and Bi's in Bi₂Se₃ by over half.", "The remaining notes are on the crystal's structure and ground state.", "The gap in r²SCAN is typically 20 to 30% too narrow, by our tests."], "structure": {"cell": {"a": 6.317, "c": 8.345}, "sites": [["Cs", "2a", 0, 0, 0], ["K", "2b", 0, 0, 0.5], ["K", "2c", 0, 0.5, 0.25], ["Re", "2d", 0, 0.5, 0.75], ["O", "8g", 0.1766, 0.2821, 0.7004]], "relaxed_in": "r²SCAN", "starting_structure": "a calculated one from the Alexandria database"}, "values": {"sites": {"Cs": {"Vzz_1e21_V_per_m2": -2.34, "asymmetry": 0.0, "isotope": "133Cs", "quadrupole_coupling_size_MHz": 0.194, "highest_NQR_line_MHz": 0.042}, "K1": {"Vzz_1e21_V_per_m2": -0.76, "asymmetry": 0.0, "isotope": "39K", "quadrupole_coupling_size_MHz": 1.1, "highest_NQR_line_MHz": 0.551}, "K2": {"Vzz_1e21_V_per_m2": 3.46, "asymmetry": 0.0, "isotope": "39K", "quadrupole_coupling_size_MHz": 5.04, "highest_NQR_line_MHz": 2.52}, "Re": {"Vzz_1e21_V_per_m2": 72.1, "asymmetry": 0.0, "Vzz_axis": "along c", "isotope": "187Re", "quadrupole_coupling_size_MHz": 3381, "highest_NQR_line_MHz": 1014}, "O": {"Vzz_1e21_V_per_m2": 6.99, "asymmetry": 0.06, "isotope": "17O", "quadrupole_coupling_size_MHz": 4.32, "highest_NQR_line_MHz": 1.3}}}, "ground_state": {"method": "r²SCAN", "program": "dft", "energy_above_hull_meV_per_atom": 28, "magnetic_order": "none"}, "notes_on_the_results": {"notes": ["By Löwdin's projections, Re's d orbitals hold 4.85 electrons, and dxy + dx²−y² − (dxz + dyz)/2 − dz² is −0.68, with z along the axis of Vzz. These counts move charge from anions to cations, so they compare only between sites with like neighbours, and to about 0.03 electron. A positive imbalance makes Vzz more positive, but uneven p orbitals, which aren't counted, often outweigh it."]}, "run_times": {"this_property": ["r²SCAN single point with electric field gradients (8 atoms, 6×6×6 k-mesh, 800 eV cutoff): 28 s on 4 vCPUs (Intel Xeon).", "r²SCAN single point (8 atoms, 6×6×6 k-mesh): 13 s on 4 vCPUs (Intel Xeon).", "Together these used 2.7 vCPU-minutes."]}}